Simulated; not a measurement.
{"kind": "a ferroelectric domain wall in a random alloy", "material": "Al₀.₂₅₀In₀.₇₅₀N", "phase": "wurtzite (P6₃mc), whose non-polar parent has flat hexagonal layers. That phase is assumed, and needn't be the stable one, nor switch in practice", "condition": "on its own relaxed lattice", "wall": "180° wall on (10-10), the zigzag inversion boundary IDB*", "method": "Plane-wave PAW DFT at 0 K, with no applied field and no zero-point energy, in the DFT code, whose builds are named with the runs below. The main method is r²SCAN+rVV10, on whose forces the structures were relaxed. The periodic cell has 216 sites and two walls, and is 27 Å long. It holds one random arrangement (number 1), with the guests spread evenly over the planes, and its lattice is the single domain's, relaxed in the host's shape. The wall's energy is the mean of four walls, from two cells in which the domains have changed places, so that the alloy's local preference for either domain cancels. One wall was then put at four places, 3.0 Å apart, which climbing elastic bands join, with the wall held flat, so that all the rows of atoms in one plane reverse together. A wall that moves row by row meets lower barriers. The learned potential PET-MAD proposed starts and steps. It relaxed 6 shaken copies of each single domain, 11 of each place of the wall and several starting paths for each band, and DFT tried the lowest. A copy of a single domain in which a row had reversed wasn't counted, though in a rich alloy one can be lower. The values in r²SCAN, PBEsol, LDA and HSE06 are single points on the main method's structures, stretched as each one's lattice of the pure host is, which tend to agree better than separate relaxations would. In a rich alloy the pure host's stretch leaves the other methods under stress. The DFT code's energies are on a shifted 2×2×1 k-mesh, at a cutoff of 540 eV (510 in HSE06). Its search for lower electronic states was on for each of those points, which were closed shells, without spin.", "numerical_checks": "One arrangement in a small cell is only a sample. Along one series of AlScN the wall's energy strayed from a smooth trend by up to about 20%. Barriers hold only for the cell that is named, since in AlN eight lone defects' effects on one changed by 100% of their mean size, on average, in a cell of twice the area.", "series": ["The 180° wall on (10-10), the zigzag inversion boundary IDB*, in AlN alloyed with In, in arrangement 1, changing the share of its Al that is replaced", "The 180° wall on (10-10), the zigzag inversion boundary IDB*, in AlN with about 75% of its Al replaced, in arrangement 1, changing the guests"], "lab_check": "No measured barrier or binding energy was found, nor any directly measured wall energy, so those are unchecked. The main method met five of six marks on walls' structure and gap, which were set beforehand. At GaN's (10-10) wall one domain's Ga layers lie 7.5 pm along c from the other's N layers, against a measured 8 ± 1 (7% less), and the wall expands by 4.7 pm, against 0 ± 4, which is the miss (1.7% of the planes' spacing; Labat et al., doi:10.1021/acsnano.5b03857). That plane is lower than (11-20), as is seen. The gap there is unchanged within 0.4%, where luminescence suggests a fall of 0.55% (arXiv:1607.04036). That met its mark only barely, so small changes of a gap shouldn't be trusted. In GaN with 31% Sc, the steps between facing columns are 2% larger for the metals, and 15% smaller for N, than those imaged in a film that its authors modelled at that share (arXiv:2312.08645).", "wall_energy_mJ_per_m2": {"r²SCAN+rVV10": 252, "r²SCAN": 238, "PBEsol": 230, "LDA": 247, "HSE06": 228}, "mean_barrier_of_the_three_steps_in_both_directions_mJ_per_m2": {"r²SCAN+rVV10": 461, "r²SCAN": 460, "PBEsol": 430, "LDA": 453, "HSE06": 465}, "agreement": "The methods agree on the sign of the wall's energy, and span 10% of the largest value. The methods agree on the sign of the mean barrier to one step of the wall, and span 8% of the largest value.", "frame": "The wall lies in the xy plane, with the domain A above it and B below, and a step moves it upwards, so that B grows. From the non-polar parent, A's cations are shifted against its anions towards +x, and B's towards −x, and at a 90° wall both towards +z as well. A row is a line of atoms along x.", "steps": [{"band": 1, "cations_in_the_rows_that_reverse": {"In": 9, "Al": 3}, "barrier_upwards_and_downwards_eV": {"r²SCAN+rVV10": [3.671, 3.057], "r²SCAN": [3.678, 3.065], "PBEsol": [3.458, 2.909], "LDA": [3.568, 3.017], "HSE06": [3.739, 3.124]}}, {"band": 2, "cations_in_the_rows_that_reverse": {"Al": 3, "In": 9}, "barrier_upwards_and_downwards_eV": {"r²SCAN+rVV10": [3.099, 3.36], "r²SCAN": [3.103, 3.362], "PBEsol": [2.883, 3.133], "LDA": [2.997, 3.248], "HSE06": [3.128, 3.383]}}, {"band": 3, "cations_in_the_rows_that_reverse": {"Al": 3, "In": 9}, "barrier_upwards_and_downwards_eV": {"r²SCAN+rVV10": [3.383, 3.021], "r²SCAN": [3.381, 3.0], "PBEsol": [3.168, 2.836], "LDA": [3.279, 2.94], "HSE06": [3.403, 2.996]}}], "in_r²SCAN+rVV10": {"lattice_Å": {"a": 3.421, "c": 5.533}, "shift_between_the_domains_as_a_share_of_the_pure_host's": 1.144, "wall's_area_in_the_cell_Å2": 113.6, "pure_host's_wall_energy_mJ_per_m2": 257, "bonds_and_charges": {"about": "An ion's neighbours are the counter-ions within 1.27 times the mean of its three shortest bonds.", "in_a_single_domain": {"In": {"ions_by_number_of_neighbours": {"4": 81}, "shortest_mean_longest_bond_Å": [2.104, 2.15, 2.237], "least_and_most_Bader_charge": [1.52, 1.58]}, "N": {"least_and_most_Bader_charge": [-2.23, -1.56]}, "Al": {"ions_by_number_of_neighbours": {"4": 27}, "shortest_mean_longest_bond_Å": [1.87, 1.925, 2.008], "least_and_most_Bader_charge": [2.48, 2.49]}}, "within_2.9_Å_of_the_walls": {"In": {"ions_by_number_of_neighbours": {"4": 36}, "shortest_mean_longest_bond_Å": [2.088, 2.146, 2.273], "least_and_most_Bader_charge": [1.52, 1.58]}, "N": {"least_and_most_Bader_charge": [-2.23, -1.55]}, "Al": {"ions_by_number_of_neighbours": {"4": 12}, "shortest_mean_longest_bond_Å": [1.871, 1.917, 1.967], "least_and_most_Bader_charge": [2.48, 2.5]}}}}, "gap_on_the_k-mesh,_which_misses_Γ,_in_a_single_domain_and_with_the_walls_eV": {"r²SCAN+rVV10": [1.76, 1.73], "HSE06": [2.43, 2.4]}, "structure_in_r²SCAN+rVV10": {"about": "The atoms within 2.9 Å of the plane where the domains were joined, in Å.", "cell": [[11.067, 0.0, 0.0], [0.0, 10.262, 0.0], [-0.118, 1.651, 26.752]], "atoms": ["In -0.399 6.835 -2.004", "N 3.296 6.874 -2.053", "In -0.397 -0.010 -1.990", "N 3.081 -0.029 -2.023", "In -0.443 3.478 -2.013", "N 3.071 3.422 -2.253", "Al 5.219 6.816 -1.963", "N 8.537 6.628 -1.874", "In 5.226 -0.035 -1.968", "N 8.528 0.181 -1.920", "In 5.222 3.477 -1.972", "N 8.443 3.452 -1.771", "In 2.422 8.510 -0.986", "N 0.188 8.549 -0.839", "In 2.430 1.758 -1.100", "N 0.270 1.746 -1.048", "In 2.530 5.127 -1.102", "N 0.371 5.145 -1.049", "In 8.012 8.554 -1.033", "N 5.814 8.377 -1.114", "Al 7.945 1.733 -1.004", "N 6.030 1.723 -1.080", "Al 7.815 5.109 -1.003", "N 5.858 5.288 -0.979", "Al 0.321 8.574 1.088", "N 2.241 8.537 1.141", "In 0.249 1.670 1.093", "N 2.446 1.747 1.028", "In 0.342 5.149 1.070", "N 2.497 5.126 1.020", "In 5.848 8.519 1.015", "N 8.024 8.752 1.116", "In 5.934 1.714 1.032", "N 8.198 1.542 0.905", "Al 5.937 5.159 0.951", "N 7.870 5.113 0.900", "In 3.012 10.272 2.068", "N -0.377 10.097 2.074", "In 3.153 3.439 2.068", "N -0.284 3.442 2.180", "In 3.148 6.833 2.038", "N -0.295 6.997 1.897", "Al 8.751 10.279 1.940", "N 5.137 10.260 1.969", "In 8.643 3.386 1.935", "N 5.327 3.596 1.851", "In 8.638 6.868 1.886", "N 5.297 6.664 1.889"]}, "run_times": ["r²SCAN+rVV10 relaxation of the unit cell, with starts or steps proposed by the learned potential PET-MAD, and its Berry phases (4 atoms): 26 s on 8 vCPUs (AMD EPYC).", "r²SCAN+rVV10 relaxations and elastic bands of a clean wall in the DFT code, with starts or steps proposed by the learned potential PET-MAD (36 atoms): 259 s on 8 vCPUs (AMD EPYC).", "r²SCAN+rVV10 single points, with a search for lower electronic states (36 atoms): 39 s on 8 vCPUs (AMD EPYC).", "r²SCAN+rVV10 relaxations of the alloy's two single domains, in the DFT code, with starts or steps proposed by the learned potential PET-MAD (216 atoms): 589 s on 16 vCPUs (AMD EPYC).", "r²SCAN+rVV10 relaxations of the alloy with the wall at one place, in the DFT code, with starts or steps proposed by the learned potential PET-MAD, 5 runs (216 atoms): 287 to 472 s each on 16 vCPUs (AMD EPYC).", "r²SCAN+rVV10 elastic bands of one step of the wall, in the DFT code, with starts or steps proposed by the learned potential PET-MAD, 3 runs (216 atoms): 4,154 to 6,422 s each on 16 vCPUs (AMD EPYC).", "r²SCAN+rVV10 single points, with a search for lower electronic states (216 atoms): 996 s on 16 vCPUs (AMD EPYC).", "r²SCAN relaxation of the unit cell, with starts or steps proposed by the learned potential PET-MAD, and its Berry phases (4 atoms): 22 s on 8 vCPUs (AMD EPYC).", "r²SCAN single points, with a search for lower electronic states (216 atoms): 903 s on 16 vCPUs (AMD EPYC).", "PBEsol relaxation of the unit cell, with starts or steps proposed by the learned potential PET-MAD, and its Berry phases (4 atoms): 20 s on 8 vCPUs (AMD EPYC).", "PBEsol single points, with a search for lower electronic states (216 atoms): 505 s on 16 vCPUs (AMD EPYC).", "LDA relaxation of the unit cell, with starts or steps proposed by the learned potential PET-MAD, and its Berry phases (4 atoms): 17 s on 8 vCPUs (AMD EPYC).", "LDA single points, with a search for lower electronic states (216 atoms): 635 s on 16 vCPUs (Intel Xeon).", "HSE06 relaxation of the unit cell, with starts or steps proposed by the learned potential PET-MAD (4 atoms): 19 s on 8 vCPUs (AMD EPYC).", "HSE06 single points, with a search for lower electronic states (216 atoms): 244 s on one H200."]}